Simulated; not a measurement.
{"formula": "LiVRhGa", "space_group": "F-43m", "property": "refractive index and optical absorption", "method": {"name": "r²SCAN by independent particles, moved to HSE06's gap, without excitons, local fields, phonons or spin–orbit coupling", "program": "dft", "known_error": "In our tests on 54 crystals with direct gaps over 1.2 eV, it missed the refractive index measured below the gap by 3% on average, while Abbe numbers were about a quarter too high, and absorption near the edge was often only half the measured."}, "notes": ["The onsets share the error of HSE06's gap. In our tests on 13 compounds of Ru, Rh or Os without moments, to which it gave under 2.3 eV, HSE06's gap was always wider than the measured one, by 0.35 eV on average.", "The remaining notes are on the crystal's structure and ground state.", "In an intermetallic compound, boride, carbide or silicide of a transition metal, the gap in r²SCAN can be too wide as well as too narrow."], "caution": "Some of these results are doubtful; see the notes after them.", "structure": {"cell": {"a": 5.923}, "sites": [["Li", "4a", 0, 0, 0], ["V", "4c", 0.25, 0.25, 0.25], ["Rh", "4b", 0.5, 0.5, 0.5], ["Ga", "4d", 0.75, 0.75, 0.75]], "relaxed_in": "r²SCAN", "starting_structure": "a calculated one from the Open Quantum Materials Database"}, "values": {"refractive_index_at_long_wavelengths": 5.43, "electronic_permittivity": 29.5, "refractive_index_at_589_nm": 4.54, "abbe_number": null, "onset_of_direct_absorption_at_1_per_μm_eV": 1.05, "onset_above_band_gap_eV": 0.03, "onset_of_direct_absorption_at_10_per_μm_eV": 1.27, "direct_absorption_at_589_nm_per_μm": 110, "efficiency_of_an_ideal_solar_cell_0.5_μm_thick_by_direct_absorption_percent": 30.7}, "ground_state": {"method": "r²SCAN", "program": "dft", "energy_above_hull_meV_per_atom": 13, "magnetic_order": "none"}, "notes_on_the_results": {"notes": ["Every transition is moved up by 0.27 eV, which makes the least direct gap 1.04 eV, as in HSE06. That is also its band gap, to within 0.02 eV.", "The transition across r²SCAN's least direct gap, at W, is weak: its Kane energy 2|p|²/m is 0.23 eV, as a mean over polarisations. The first transition at that point whose mean Kane energy is 1 eV or more lies 0.17 eV higher.", "Up to 8 eV, the mean ε₂, smoothed by 0.1 eV, has peaks of 61 at 1.7 eV, 24 at 4.1 eV and 8.2 at 6.8 eV.", "Light of 589 nm lies above the direct gap, so the index there is the real part of a complex one, which we haven't tested and which can change fast with the wavelength. The index doesn't rise from 656 nm to 486, where it is 5.10 and 2.19, so it has no Abbe number.", "Sunlight (AM1.5G) offers 46.8 mA/cm² above the band gap of 1.03 eV, of which a film 500 nm thick on a mirror, with no reflection at its front, absorbs 45.4. With only the radiative loss of a perfect absorber with that gap, a film's efficiency would be 30.7%."]}, "run_times": {"this_property": ["HSE06 single point with band energies (4 atoms, 7×7×7 k-mesh, bands at 5 k-points): 15 s on 16 vCPUs (Intel Xeon).", "r²SCAN single point with independent-particle optics (4 atoms, 9×9×9 k-mesh, 46 bands, k·p interpolation between the k-points): 22 s on 4 vCPUs (Intel Xeon).", "r²SCAN single point with independent-particle optics (4 atoms, 9×9×9 k-mesh, 1 k-point for the optics, 16 empty bands): 9 s on 4 vCPUs (Intel Xeon).", "Together these used 6.1 vCPU-minutes."]}}